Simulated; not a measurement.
{"series": "on hydroxylated monoclinic HfO₂(001), with 7.6 bridging OH per nm²: first a precursor of Zr binds at O–H and loses NMe₂ as HNMe₂; then the grafted group loses NMe₂ as HNMe₂ to another O–H; and in this step the grafted group loses NMe₂ as HNMe₂ to another O–H", "what_changes": "the rest of the precursor", "about": "These values are gathered from the members' own records, and the series may have further members that aren't given here. A pair of members is compared in the methods that have both. The methods disagree on it if two put it in opposite orders, each by more than any stated margin, and it's otherwise too close to tell if one is within that margin. Signs are counted likewise. A percentage is null where the mean size is within the margin. Agreement between methods doesn't show that they're right.", "quantities": [{"quantity": "the barrier from the lowest earlier minimum on the surface to the saddle, in eV", "methods_and_checks": ["Plane-wave PAW DFT on slabs in VASP 6.6.1, with no zero-point terms. A learned potential proposed the structures, r²SCAN+rVV10 converged them, and any other method is a single point on those. This sort of step missed our check against measurements. Against 4 measured apparent activation energies, of silanes with silica's OH and of water with Al–CH₃, with zero-point terms added, r²SCAN+rVV10 was off by 0.27 eV on average (31% of their mean size), and too low in 2. On the same structures the error was 0.26 eV (30%) in HSE06-D3(BJ), 0.28 eV (33%) in rev-vdW-DF2, 0.48 eV (56%) in RPBE. Of 5 differences over 0.3 eV between those cases, r²SCAN+rVV10 had the right sign in 3, and was off by 0.45 eV (55%) on average. One reference was measured in supercritical CO₂, and one is our slope through two measured rates. No barrier of a metal precursor, or on a nitride, was checked. As a rough test of energies, one molecule's ligand exchanges in r²SCAN+rVV10 released this share of a whole cycle's measured heat, which includes the film's condensation: 72% for Al₂O₃. These checks, and any counts of repeated searches, are from calculations in our DFT code, another code. On our DFT code's structures for 81 cases, VASP's barriers and energies differed from that code's by a mean 0.016 eV in r²SCAN+rVV10 (1.4% of their mean size), by 0.009 eV or less in HSE06-D3(BJ) and RPBE (under 1%), and by 0.031 eV in rev-vdW-DF2 (3%). In the 38 quickest of 64 cases that were repeated whole, r²SCAN+rVV10's values differed by a median 0.013 eV (1%). But three of those searches ended with another path or site, and had values up to fourfold, or 1.5 eV, apart. RPBE has no dispersion term, so can put a state that dispersion binds, as it does a large adsorbed molecule, far too high. The methods' agreement is therefore also counted without it."], "members": [{"member": "Zr(NMe₂)₄", "note": "Its own record lists a doubt. Its step draws two distant sites together, and its energies may be far lower at a closer pair.", "r²SCAN+rVV10": 0.81, "HSE06-D3(BJ)": 0.77, "rev-vdW-DF2": 0.64, "RPBE": 0.2}, {"member": "ZrCp(NMe₂)₃", "note": "Its own record lists a doubt. Its largest rise ends at a product far above its lowest.", "r²SCAN+rVV10": 0.9, "HSE06-D3(BJ)": 0.95, "rev-vdW-DF2": 0.76, "RPBE": 0.51}], "agreement": {"margin": 0.03, "all methods but RPBE": {"on_each_member's_sign": {"agree": 2, "disagree": 0}, "on_each_pair's_order": {"agree": 1, "disagree": 0}}, "all methods": {"on_each_member's_sign": {"agree": 2, "disagree": 0}, "on_each_pair's_order": {"agree": 1, "disagree": 0}}, "HSE06-D3(BJ) against r²SCAN+rVV10": {"on_each_member's_sign": {"agree": 2, "disagree": 0}, "on_each_pair's_order": {"agree": 1, "disagree": 0}, "mean_difference": 0.005, "mean_absolute_difference_as_percent_of_the_mean_size": 5.3, "mean_absolute_difference_in_changes_between_members_as_percent_of_their_mean_size": 100.0}, "rev-vdW-DF2 against r²SCAN+rVV10": {"on_each_member's_sign": {"agree": 2, "disagree": 0}, "on_each_pair's_order": {"agree": 1, "disagree": 0}, "mean_difference": -0.155, "mean_absolute_difference_as_percent_of_the_mean_size": 18.1, "mean_absolute_difference_in_changes_between_members_as_percent_of_their_mean_size": 33.3}, "RPBE against r²SCAN+rVV10": {"on_each_member's_sign": {"agree": 2, "disagree": 0}, "on_each_pair's_order": {"agree": 1, "disagree": 0}, "mean_difference": -0.5, "mean_absolute_difference_as_percent_of_the_mean_size": 58.5, "mean_absolute_difference_in_changes_between_members_as_percent_of_their_mean_size": 244.4}}}, {"quantity": "the largest rise on the whole way from the reactants to the products, any desorption included, in eV", "methods_and_checks": ["Plane-wave PAW DFT on slabs in VASP 6.6.1, with no zero-point terms. A learned potential proposed the structures, r²SCAN+rVV10 converged them, and any other method is a single point on those. This sort of step missed our check against measurements. Against 4 measured apparent activation energies, of silanes with silica's OH and of water with Al–CH₃, with zero-point terms added, r²SCAN+rVV10 was off by 0.27 eV on average (31% of their mean size), and too low in 2. On the same structures the error was 0.26 eV (30%) in HSE06-D3(BJ), 0.28 eV (33%) in rev-vdW-DF2, 0.48 eV (56%) in RPBE. Of 5 differences over 0.3 eV between those cases, r²SCAN+rVV10 had the right sign in 3, and was off by 0.45 eV (55%) on average. One reference was measured in supercritical CO₂, and one is our slope through two measured rates. No barrier of a metal precursor, or on a nitride, was checked. As a rough test of energies, one molecule's ligand exchanges in r²SCAN+rVV10 released this share of a whole cycle's measured heat, which includes the film's condensation: 72% for Al₂O₃. These checks, and any counts of repeated searches, are from calculations in our DFT code, another code. On our DFT code's structures for 81 cases, VASP's barriers and energies differed from that code's by a mean 0.016 eV in r²SCAN+rVV10 (1.4% of their mean size), by 0.009 eV or less in HSE06-D3(BJ) and RPBE (under 1%), and by 0.031 eV in rev-vdW-DF2 (3%). In the 38 quickest of 64 cases that were repeated whole, r²SCAN+rVV10's values differed by a median 0.013 eV (1%). But three of those searches ended with another path or site, and had values up to fourfold, or 1.5 eV, apart. RPBE has no dispersion term, so can put a state that dispersion binds, as it does a large adsorbed molecule, far too high. The methods' agreement is therefore also counted without it."], "members": [{"member": "Zr(NMe₂)₄", "note": "Its own record lists a doubt. Its step draws two distant sites together, and its energies may be far lower at a closer pair.", "r²SCAN+rVV10": 1.2, "HSE06-D3(BJ)": 1.18, "rev-vdW-DF2": 1.08, "RPBE": 0.22}, {"member": "ZrCp(NMe₂)₃", "note": "Its own record lists a doubt. Its largest rise ends at a product far above its lowest.", "r²SCAN+rVV10": 1.9, "HSE06-D3(BJ)": 1.85, "rev-vdW-DF2": 1.66, "RPBE": 0.51}], "agreement": {"margin": 0.03, "all methods but RPBE": {"on_each_member's_sign": {"agree": 2, "disagree": 0}, "on_each_pair's_order": {"agree": 1, "disagree": 0}}, "all methods": {"on_each_member's_sign": {"agree": 2, "disagree": 0}, "on_each_pair's_order": {"agree": 1, "disagree": 0}}, "HSE06-D3(BJ) against r²SCAN+rVV10": {"on_each_member's_sign": {"agree": 2, "disagree": 0}, "on_each_pair's_order": {"agree": 1, "disagree": 0}, "mean_difference": -0.035, "mean_absolute_difference_as_percent_of_the_mean_size": 2.3, "mean_absolute_difference_in_changes_between_members_as_percent_of_their_mean_size": 4.3}, "rev-vdW-DF2 against r²SCAN+rVV10": {"on_each_member's_sign": {"agree": 2, "disagree": 0}, "on_each_pair's_order": {"agree": 1, "disagree": 0}, "mean_difference": -0.18, "mean_absolute_difference_as_percent_of_the_mean_size": 11.6, "mean_absolute_difference_in_changes_between_members_as_percent_of_their_mean_size": 17.1}, "RPBE against r²SCAN+rVV10": {"on_each_member's_sign": {"agree": 2, "disagree": 0}, "on_each_pair's_order": {"agree": 1, "disagree": 0}, "mean_difference": -1.19, "mean_absolute_difference_as_percent_of_the_mean_size": 76.5, "mean_absolute_difference_in_changes_between_members_as_percent_of_their_mean_size": 58.6}}}, {"quantity": "the reaction energy, in eV", "methods_and_checks": ["Plane-wave PAW DFT on slabs in VASP 6.6.1, with no zero-point terms. A learned potential proposed the structures, r²SCAN+rVV10 converged them, and any other method is a single point on those. This sort of step missed our check against measurements. Against 4 measured apparent activation energies, of silanes with silica's OH and of water with Al–CH₃, with zero-point terms added, r²SCAN+rVV10 was off by 0.27 eV on average (31% of their mean size), and too low in 2. On the same structures the error was 0.26 eV (30%) in HSE06-D3(BJ), 0.28 eV (33%) in rev-vdW-DF2, 0.48 eV (56%) in RPBE. Of 5 differences over 0.3 eV between those cases, r²SCAN+rVV10 had the right sign in 3, and was off by 0.45 eV (55%) on average. One reference was measured in supercritical CO₂, and one is our slope through two measured rates. No barrier of a metal precursor, or on a nitride, was checked. As a rough test of energies, one molecule's ligand exchanges in r²SCAN+rVV10 released this share of a whole cycle's measured heat, which includes the film's condensation: 72% for Al₂O₃. These checks, and any counts of repeated searches, are from calculations in our DFT code, another code. On our DFT code's structures for 81 cases, VASP's barriers and energies differed from that code's by a mean 0.016 eV in r²SCAN+rVV10 (1.4% of their mean size), by 0.009 eV or less in HSE06-D3(BJ) and RPBE (under 1%), and by 0.031 eV in rev-vdW-DF2 (3%). In the 38 quickest of 64 cases that were repeated whole, r²SCAN+rVV10's values differed by a median 0.013 eV (1%). But three of those searches ended with another path or site, and had values up to fourfold, or 1.5 eV, apart. RPBE has no dispersion term, so can put a state that dispersion binds, as it does a large adsorbed molecule, far too high. The methods' agreement is therefore also counted without it."], "members": [{"member": "Zr(NMe₂)₄", "note": "Its own record lists a doubt. Its step draws two distant sites together, and its energies may be far lower at a closer pair.", "r²SCAN+rVV10": 0.87, "HSE06-D3(BJ)": 0.78, "rev-vdW-DF2": 0.59, "RPBE": -0.92}, {"member": "ZrCp(NMe₂)₃", "note": "Its own record lists a doubt. Its largest rise ends at a product far above its lowest.", "r²SCAN+rVV10": 0.71, "HSE06-D3(BJ)": 0.62, "rev-vdW-DF2": 0.44, "RPBE": -1.08}], "agreement": {"margin": 0.03, "all methods but RPBE": {"on_each_member's_sign": {"agree": 2, "disagree": 0}, "on_each_pair's_order": {"agree": 1, "disagree": 0}}, "all methods": {"on_each_member's_sign": {"agree": 0, "disagree": 2}, "on_each_pair's_order": {"agree": 1, "disagree": 0}}, "HSE06-D3(BJ) against r²SCAN+rVV10": {"on_each_member's_sign": {"agree": 2, "disagree": 0}, "on_each_pair's_order": {"agree": 1, "disagree": 0}, "mean_difference": -0.09, "mean_absolute_difference_as_percent_of_the_mean_size": 11.4, "mean_absolute_difference_in_changes_between_members_as_percent_of_their_mean_size": 0.0}, "rev-vdW-DF2 against r²SCAN+rVV10": {"on_each_member's_sign": {"agree": 2, "disagree": 0}, "on_each_pair's_order": {"agree": 1, "disagree": 0}, "mean_difference": -0.275, "mean_absolute_difference_as_percent_of_the_mean_size": 34.8, "mean_absolute_difference_in_changes_between_members_as_percent_of_their_mean_size": 6.3}, "RPBE against r²SCAN+rVV10": {"on_each_member's_sign": {"agree": 0, "disagree": 2}, "on_each_pair's_order": {"agree": 1, "disagree": 0}, "mean_difference": -1.79, "mean_absolute_difference_as_percent_of_the_mean_size": 226.6, "mean_absolute_difference_in_changes_between_members_as_percent_of_their_mean_size": 0.0}}}]}